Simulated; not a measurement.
{"formula": "VIrSn", "space_group": "F-43m", "property": "band gap", "method": {"name": "HSE06, without phonons or spin–orbit coupling, but for the values that name the coupling", "program": "dft", "known_error": "In our tests on nine compounds of Pd, Pt or Ir without moments, none an oxide, fluoride or chloride, HSE06 missed the measured gap by 0.3 eV on average, either way."}, "notes": ["In our tests on eight semiconductors of Ru or Ir, HSE06's gaps were 0.3 eV wider than measured on average, and r²SCAN's were the nearer in six.", "The change that spin–orbit coupling makes to the gap is from HSE06 made self-consistent with it."], "values": {"band_gap_eV": 1.25, "gap_type": "indirect", "valence_top_at": "L", "conduction_bottom_at": "X", "least_direct_gap_eV": 1.68, "least_direct_gap_at": "W", "band_gap_with_spin_orbit_eV": 1.17, "least_direct_gap_with_spin_orbit_eV": 1.43}, "structure": {"cell": {"a": 6.05}, "sites": [["V", "4a", 0, 0, 0], ["Ir", "4c", 0.25, 0.25, 0.25], ["Sn", "4b", 0.5, 0.5, 0.5]], "relaxed_in": "r²SCAN", "starting_structure": "a calculated one from the Alexandria database"}, "ground_state": {"method": "r²SCAN", "program": "dft", "energy_above_hull_meV_per_atom": 40, "band_gap_eV": 0.55, "band_gap_with_spin_orbit_eV": 0.49, "magnetic_order": "none"}, "run_times": {"this_property": ["HSE06 single point with band energies (3 atoms, 7×7×7 k-mesh, bands at 4 k-points): 17 s on 16 vCPUs (AMD EPYC).", "HSE06 single point (3 atoms, 4×4×4 k-mesh): 6 s on 16 vCPUs (AMD EPYC).", "HSE06+SOC single point (3 atoms, 4×4×4 k-mesh): 16 s on 16 vCPUs (AMD EPYC).", "Together these used 10 vCPU-minutes."]}}